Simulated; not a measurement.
{"formula": "C6H7ClINO4", "space_group": "P-1", "property": "electric field gradients and quadrupole couplings", "method": {"name": "r²SCAN+rVV10", "program": "dft", "known_error": "In our tests on 74 crystals, 83 quadrupole couplings of various elements lay typically 10% from the measured ones, and within 25% four times in five, though small ones can be far off."}, "notes": ["The gradients are for atoms at rest. Vzz is the tensor's principal value of largest size. A coupling is the size of eQVzz/h, for the isotope's tabulated quadrupole moment Q (Stone, IAEA, INDC(NDS)-0833, 2021). A site's number counts its element's sites in the structure's order.", "Spin–orbit coupling is left out, which can move the gradients at and beside I. In our tests it moved some heavy elements' by next to nothing, and Bi's in Bi₂Se₃ by over half.", "Our tests had no ²H, and no ¹⁴N in a molecule. Where water or a CH₃, NH₃ or NH₄ group turns, a measured coupling is an average, and can be far smaller.", "The remaining notes are on the crystal's structure and ground state.", "In a crystal of molecules, the gap in r²SCAN+rVV10 was typically 35 to 45% narrower than by G₀W₀ in our tests.", "With spin–orbit coupling a gap in r²SCAN+rVV10 is usually too narrow, so it needn't be nearer the real one than the gap without."], "caution": "Some of these results are doubtful; see the notes after them.", "values": {"sites": {"C1": {"Vzz_1e21_V_per_m2": -3.19, "asymmetry": 0.83}, "C2": {"Vzz_1e21_V_per_m2": 2.74, "asymmetry": 0.18}, "C3": {"Vzz_1e21_V_per_m2": 2.81, "asymmetry": 0.18}, "C4": {"Vzz_1e21_V_per_m2": 2.51, "asymmetry": 0.15}, "C5": {"Vzz_1e21_V_per_m2": -3.07, "asymmetry": 0.29}, "C6": {"Vzz_1e21_V_per_m2": 2.84, "asymmetry": 0.22}, "H1": {"Vzz_1e21_V_per_m2": 2.92, "asymmetry": 0.07, "isotope": "2H", "quadrupole_coupling_size_MHz": 0.202, "highest_NQR_line_MHz": 0.155}, "H2": {"Vzz_1e21_V_per_m2": 2.78, "asymmetry": 0.03, "isotope": "2H", "quadrupole_coupling_size_MHz": 0.192, "highest_NQR_line_MHz": 0.145}, "H3": {"Vzz_1e21_V_per_m2": 2.81, "asymmetry": 0.08, "isotope": "2H", "quadrupole_coupling_size_MHz": 0.194, "highest_NQR_line_MHz": 0.15}, "H4": {"Vzz_1e21_V_per_m2": 2.99, "asymmetry": 0.03, "isotope": "2H", "quadrupole_coupling_size_MHz": 0.207, "highest_NQR_line_MHz": 0.157}, "H5": {"Vzz_1e21_V_per_m2": 2.88, "asymmetry": 0.03, "isotope": "2H", "quadrupole_coupling_size_MHz": 0.199, "highest_NQR_line_MHz": 0.151}, "H6": {"Vzz_1e21_V_per_m2": 2.84, "asymmetry": 0.07, "isotope": "2H", "quadrupole_coupling_size_MHz": 0.196, "highest_NQR_line_MHz": 0.151}, "H7": {"Vzz_1e21_V_per_m2": 2.89, "asymmetry": 0.06, "isotope": "2H", "quadrupole_coupling_size_MHz": 0.2, "highest_NQR_line_MHz": 0.153}, "O1": {"Vzz_1e21_V_per_m2": 19.5, "asymmetry": 0.02, "isotope": "17O", "quadrupole_coupling_size_MHz": 12.1, "highest_NQR_line_MHz": 3.63}, "O2": {"Vzz_1e21_V_per_m2": 20.1, "asymmetry": 0.1, "isotope": "17O", "quadrupole_coupling_size_MHz": 12.4, "highest_NQR_line_MHz": 3.72}, "O3": {"Vzz_1e21_V_per_m2": 19.8, "asymmetry": 0.05, "isotope": "17O", "quadrupole_coupling_size_MHz": 12.3, "highest_NQR_line_MHz": 3.68}, "O4": {"Vzz_1e21_V_per_m2": 19.2, "asymmetry": 0.03, "isotope": "17O", "quadrupole_coupling_size_MHz": 11.9, "highest_NQR_line_MHz": 3.57}, "N": {"Vzz_1e21_V_per_m2": 1.8, "asymmetry": 0.3, "isotope": "14N", "quadrupole_coupling_size_MHz": 0.89, "highest_NQR_line_MHz": 0.734}, "I": {"Vzz_1e21_V_per_m2": 110, "asymmetry": 0.08, "isotope": "127I", "quadrupole_coupling_size_MHz": 1831, "highest_NQR_line_MHz": 548}, "Cl": {"Vzz_1e21_V_per_m2": 1.34, "asymmetry": 0.74, "Vzz_axis": "at 83° to its shortest bond (to O)", "isotope": "35Cl", "quadrupole_coupling_size_MHz": 2.64, "highest_NQR_line_MHz": 1.44}}}, "structure": {"cell": {"a": 4.871, "b": 7.182, "c": 13.377, "alpha": 87.95, "beta": 87.64, "gamma": 74.18}, "sites": [["C", "2i", 0.0201, 0.2565, 0.2025], ["C", "2i", 0.0385, 0.873, 0.7265], ["C", "2i", 0.0563, 0.1295, 0.3698], ["C", "2i", 0.1701, 0.3877, 0.2241], ["C", "2i", 0.206, 0.2606, 0.3927], ["C", "2i", 0.2651, 0.3896, 0.3205], ["H", "2i", 0.0107, 0.0283, 0.4254], ["H", "2i", 0.0893, 0.2401, 0.0486], ["H", "2i", 0.1553, 0.9751, 0.745], ["H", "2i", 0.1666, 0.8577, 0.9079], ["H", "2i", 0.223, 0.6168, 0.9184], ["H", "2i", 0.2073, 0.4908, 0.1676], ["H", "2i", 0.3805, 0.4924, 0.3384], ["O", "2i", 0.2016, 0.8259, 0.0951], ["O", "2i", 0.3289, 0.3381, 0.9585], ["O", "2i", 0.4294, 0.0214, 0.8937], ["O", "2i", 0.4395, 0.289, 0.7859], ["N", "2i", 0.0774, 0.7456, 0.8994], ["I", "2i", 0.3306, 0.2677, 0.5403], ["Cl", "2i", 0.5002, 0.204, 0.884]], "relaxed_in": "r²SCAN+rVV10", "starting_structure": "a measured one from the Crystallography Open Database"}, "ground_state": {"method": "r²SCAN+rVV10", "program": "dft", "energy_above_hull_meV_per_atom": 599, "magnetic_order": "none"}, "notes_on_the_results": {"notes": ["By Löwdin's projections, Cl's p orbital along the axis of Vzz holds 1.02 electrons, and the two across it 1.00 each on average. These counts move charge from anions to cations, so they compare only between sites with like neighbours, and to about 0.03 electron. In our tests an imbalance of under 0.2 electron followed the gradient poorly.", "Where the asymmetry is near 1, Vzz's sign and axis say little.", "The remaining notes are on the crystal's structure and ground state.", "Its volume ends 6% smaller than in the measured structure from which it began. The calculation leaves out thermal and zero-point expansion."]}, "run_times": {"this_property": ["r²SCAN+rVV10 single point with electric field gradients (40 atoms, 96 k-points): 21 s on 16 vCPUs (AMD EPYC).", "r²SCAN+rVV10 single point (40 atoms, 96 k-points): 42 s on 16 vCPUs (AMD EPYC).", "Together these used 17 vCPU-minutes."]}}